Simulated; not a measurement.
{"formula": "NbO2", "space_group": "I4_1/a", "property": "effective masses", "method": {"name": "r²SCAN without spin–orbit coupling or phonons, as the bare bands' conductivity masses, averaged over each edge's carriers at 300 K", "program": "The DFT code and BoltzTraP2 26.3.1"}, "notes": ["A carrier's mass is the harmonic mean over directions.", "The distance to the next band is the least at one k-point, among the states within 0.1 eV of the edge.", "Coordinates of k are in the reciprocal axes of the conventional cell.", "The remaining notes are on the crystal's structure and ground state.", "A crystal with this formula and space group has been made, but this one began from another, predicted structure, and needn't have the same arrangement of atoms."], "caution": "Some of these results are doubtful; see the notes after them.", "structure": {"origin_choice": 2, "cell": {"a": 9.688, "c": 5.991}, "sites": [["Nb", "16f", 0.0115, 0.0078, 0.2767], ["O", "16f", 0.1027, 0.4012, 0.0078], ["O", "16f", 0.1094, 0.3851, 0.4868]], "relaxed_in": "r²SCAN", "starting_structure": "a calculated one from the Open Quantum Materials Database"}, "values": {"electron_mass_mₑ": 0.82, "electron_masses_by_direction_mₑ": {"in the ab plane": 0.65, "along c": 1.6}, "electron_density_of_states_mass_mₑ": 1.1, "effective_density_of_conduction_states_at_300_K_per_cm3": 2.8e+19, "conduction_bottom_at": "Γ", "distance_to_the_next_conduction_band_eV": 0.04, "hole_mass_mₑ": 4.0, "hole_masses_by_direction_mₑ": {"in the ab plane": 20, "along c": 1.5}, "hole_density_of_states_mass_mₑ": 9.1, "effective_density_of_valence_states_at_300_K_per_cm3": 6.9e+20, "valence_top_at": "zone-boundary point k = (0.5, 0, 0.5)", "distance_to_the_next_valence_band_eV": 0.0}, "ground_state": {"method": "r²SCAN", "program": "dft", "energy_above_hull_meV_per_atom": 0, "magnetic_order": "none"}, "notes_on_the_results": {"notes": ["The gap of these bands, 0.51 eV, is well under HSE06's with spin–orbit coupling, 1.27, so their edges may be other states than the real ones, or have other shapes.", "The remaining notes are on the crystal's structure and ground state.", "At its size, the gap in r²SCAN is typically 20 to 40% too narrow, by our tests, and can be under half the real one."], "on_the_method": {"known_error": "We have no test on bands as narrow as its holes', whose masses depend strongly on the functional, and whose real carriers often hop as small polarons."}}, "run_times": {"this_property": ["r²SCAN single point with band energies, 5 runs (24 atoms, 96 k-points): from 9 s (bands at 31 k-points) to 24 s (bands at 320 k-points) on 16 vCPUs (AMD EPYC), summing to 83 s.", "r²SCAN single point with band energies (24 atoms, 96 k-points, bands at 9 k-points): 15 s on 4 vCPUs (AMD EPYC).", "BoltzTraP2, band interpolation and Boltzmann transport (24 atoms, 8 bands, 465 irreducible k-points): 15 s on 4 vCPUs (AMD EPYC).", "Together these used 24 vCPU-minutes."]}}